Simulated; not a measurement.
{"material": "amorphous SiO₂/largely crystalline HfO₂ with an oxide layer of Be, at 3.6×10¹⁴ cations/cm²", "family": "thinner and thicker dipole layers between amorphous silica and largely crystalline hafnia", "design": {"dopant": "Be", "codopant": null, "share": 50, "cations": 4}, "added_cations_1e14_per_cm2": {"Be": 3.63}, "method": "Learned potentials made this structure. NEP89 quenched the two films, and PET-MAD relaxed them, and then, with every mass set to 25 u, melted the middle of the stack at 5000 K, held it at 3200 K for 4.5 ps, cooled it to 1400 K in 9 ps and then to 100 K, and relaxed it. r²SCAN at 500 eV (PAW, Γ point, dipole correction) then relaxed it for up to 12 steps, towards 0.12 eV/Å. Atoms tagged 0 stayed where the potentials put them, and those tagged 2 moved as one body. The undoped stacks' and crystalline oxides' values were calculated beforehand in the DFT code, with the same PAW files. A threshold shift is the vacuum step of a blank, which is the same stack with a layer of HfO₂, less this stack's. The blank's layer has as many cations as this one. What HSE06 adds to the blank is taken from a blank with eight. No cell was tested for whether bonds still join the silica to the hafnia.", "check_against_measurements": "At this dose the method failed its check. With La, Al and Y, mean shifts from the blank were 0.165 V off, where predicting no shift gives 0.166, though the three came out in the measured order. From the stack with no layer, which wasn't the check's zero, they were 0.05 V off. The measured values were interpolated or scaled from other doses, and the other elements and quantities are unchecked at this one. No measured shift was compared for Be.", "limits": "There is no silicon channel, gate metal or fixed charge, and the layer was put at the interface by hand. The potentials have no explicit long-range electrostatics. PET-MAD's energies favour large dipoles more than r²SCAN's do, so it probably exaggerates differences between layers. The slab's free faces can set its gap. The melt's height is fixed by an assumed volume for each oxide, which the added thickness mostly repeats.", "note": "This is one small glass. Its step scatters from glass to glass by 0.6 to 1.2 V, depending on the layer, so only the mean of many is a prediction. A state's shares are as the DFT code divides it among the atoms, and another division would give other shares.", "zero_of_the_shifts": "The blank only adds HfO₂ to HfO₂, which should shift nothing, yet its vacuum step lies 0.21 ± 0.05 V from that of the stack with no layer, for an unknown cause. So the zero of these shifts is unsure by about that much, and those from the blank were mostly more negative than the measured ones.", "threshold_shift_of_all_cells_V": {"mean": 0.007, "standard_error": 0.064, "cells": 128, "mean_from_the_stack_with_no_layer": 0.22}, "r2SCAN": {"vacuum_step_hafnia_less_silica_eV": -1.478, "slab_gap_eV": 4.516, "highest_filled_state_shares": {"O": 0.93, "Si": 0.0, "Hf": 0.05, "Be": 0.02}, "lowest_empty_state_shares": {"O": 0.4, "Si": 0.0, "Hf": 0.6, "Be": 0.0}, "threshold_shift_V": -0.054, "largest_force_left_eV_per_angstrom": 0.062, "dopants": {"Be": {"effective_coordination_number": 3.07, "oxygen_bond_angstrom": 1.586, "share_of_its_oxygens_on_Si": 0.44, "share_of_its_oxygens_on_Hf": 0.56}}, "Si_O_Si_bridges": 45, "oxygens_on_one_Si": 6, "O_O_bonds": 0}, "structure_from_the_learned_potentials": {"cell_angstrom": [10.5, 10.5, 27.0], "elements": "O O O O O O Si O Si Si Si O O O O O Si Si Si O O O O O O Si Si Si O O O Si O O O O Si O O O O Si O O O O Si Si O O Si Si O O Si O O O O O Si Si Si Si O O O Si O O O Si O O Hf O O Hf Hf Hf O O O Hf O O O O Hf O O O Hf O O Hf O O O O Hf O Hf O O Hf O O O O O O Hf Hf Hf O Hf Hf O O O Hf Hf O Hf O O O Hf O Hf O O O O O O O O Hf Hf O O Hf O O Be Be Be O O Be", "tags": "01000110010010111010110110011101111010000110111101110000110000011010101022221112112112212212212122211122122221112211111112221112121121212122221111111111", "positions_angstrom": [[2.609, 7.785, 8.203], [5.93, 6.12, 11.348], [5.663, 5.964, 8.42], [4.306, 8.141, 6.255], [8.296, 1.01, 6.092], [8.036, 7.476, 12.061], [8.369, 0.521, 10.78], [8.242, 5.737, 7.415], [5.286, 4.387, 8.354], [8.755, 3.312, 11.438], [10.488, 8.053, 6.369], [6.395, 3.799, 7.344], [3.562, 5.564, 10.727], [2.153, 3.563, 5.635], [5.386, 3.874, 9.885], [1.514, 10.058, 8.861], [2.115, 5.305, 11.397], [8.825, 5.439, 5.929], [1.306, 8.442, 8.903], [3.838, 4.085, 7.692], [4.955, 0.184, 10.701], [1.732, 6.647, 12.238], [0.274, 1.742, 5.925], [3.536, 2.887, 14.488], [5.961, 9.115, 12.589], [6.728, 1.001, 6.422], [0.624, 3.317, 6.169], [4.557, 9.955, 12.183], [7.839, 6.797, 9.664], [9.98, 0.44, 10.545], [6.477, 1.127, 8.05], [5.85, 0.104, 9.274], [7.546, 6.682, 14.744], [7.33, 10.169, 9.869], [4.822, 3.987, 12.468], [6.797, 8.0, 7.439], [0.596, 3.548, 9.347], [1.538, 8.068, 5.851], [9.853, 0.628, 8.119], [2.889, 5.972, 6.18], [6.051, 10.086, 5.998], [1.729, 8.258, 11.965], [1.3, 2.073, 9.512], [4.785, 4.361, 5.275], [4.23, 0.359, 13.488], [1.235, 4.82, 10.12], [4.955, 4.86, 11.124], [0.467, 0.706, 9.281], [9.567, 6.902, 5.631], [9.675, 3.381, 10.086], [7.542, 8.851, 12.743], [7.512, 6.257, 11.15], [9.976, 4.324, 5.599], [4.895, 9.647, 8.319], [7.15, 6.618, 8.232], [6.222, 2.207, 5.438], [2.026, 1.416, 16.128], [1.073, 8.227, 10.475], [7.487, 4.775, 5.166], [0.604, 3.731, 7.723], [3.409, 4.463, 6.158], [5.507, 8.925, 7.001], [6.265, 3.812, 5.724], [3.542, 4.117, 13.486], [3.224, 8.967, 11.955], [0.049, 7.833, 8.021], [9.282, 2.967, 12.9], [2.859, 7.511, 6.619], [8.107, 4.802, 11.482], [9.984, 9.557, 6.02], [7.802, 2.019, 11.003], [9.77, 0.587, 6.512], [8.889, 3.587, 19.82], [1.896, 8.838, 19.827], [7.139, 10.252, 20.306], [3.639, 1.192, 21.834], [8.947, 5.04, 16.341], [4.015, 1.222, 15.353], [2.027, 3.056, 17.636], [5.391, 2.339, 21.408], [10.302, 7.162, 14.973], [5.468, 4.659, 16.164], [3.645, 8.883, 21.785], [0.112, 0.731, 16.144], [5.52, 10.146, 16.12], [1.892, 6.116, 20.018], [7.142, 6.443, 21.83], [0.198, 10.075, 18.154], [7.141, 5.002, 20.304], [1.892, 3.588, 19.823], [8.836, 2.162, 15.721], [5.394, 3.585, 19.821], [3.64, 10.251, 20.309], [1.791, 4.478, 16.225], [8.891, 8.836, 19.824], [6.97, 5.993, 16.418], [0.142, 6.443, 21.832], [5.39, 0.865, 20.02], [7.141, 1.193, 21.83], [7.278, 2.222, 17.935], [0.322, 5.906, 16.561], [2.22, 4.126, 12.504], [8.89, 2.34, 21.405], [3.642, 3.634, 21.779], [2.189, 7.022, 16.731], [1.893, 7.587, 21.41], [1.892, 0.866, 20.019], [0.14, 1.194, 21.832], [3.643, 6.441, 21.83], [3.852, 2.126, 17.578], [8.564, 8.893, 14.034], [3.665, 4.649, 18.115], [0.141, 10.253, 20.308], [3.642, 5.002, 20.304], [8.906, 8.784, 17.801], [10.443, 7.492, 17.79], [5.476, 3.317, 17.665], [3.645, 5.676, 16.254], [7.15, 4.743, 18.184], [8.397, 10.181, 12.195], [7.323, 7.61, 17.582], [5.392, 7.588, 21.406], [1.891, 2.339, 21.408], [0.14, 8.884, 21.783], [5.445, 8.839, 17.621], [3.568, 9.54, 18.057], [5.777, 2.127, 15.842], [8.891, 0.863, 20.017], [1.73, 8.745, 17.645], [5.39, 8.837, 19.821], [7.217, 0.863, 16.488], [7.112, 10.072, 18.203], [5.392, 6.114, 20.015], [0.111, 2.24, 17.627], [7.139, 8.885, 21.78], [10.114, 0.726, 14.134], [7.141, 3.636, 21.782], [3.588, 5.514, 14.298], [0.138, 3.635, 21.779], [0.141, 5.003, 20.305], [8.892, 7.588, 21.409], [8.892, 6.115, 20.018], [1.118, 9.372, 15.781], [8.95, 3.49, 17.656], [8.837, 10.084, 16.313], [5.01, 7.148, 16.664], [8.824, 7.417, 14.519], [9.325, 2.091, 14.125], [9.715, 9.953, 13.338], [0.698, 8.92, 13.09], [0.125, 4.728, 18.241], [0.654, 8.428, 14.626]]}, "structure_after_r2SCAN": {"cell_angstrom": [10.5, 10.5, 27.0], "elements": "O O O O O O Si O Si Si Si O O O O O Si Si Si O O O O O O Si Si Si O O O Si O O O O Si O O O O Si O O O O Si Si O O Si Si O O Si O O O O O Si Si Si Si O O O Si O O O Si O O Hf O O Hf Hf Hf O O O Hf O O O O Hf O O O Hf O O Hf O O O O Hf O Hf O O Hf O O O O O O Hf Hf Hf O Hf Hf O O O Hf Hf O Hf O O O Hf O Hf O O O O O O O O Hf Hf O O Hf O O Be Be Be O O Be", "tags": "01000110010010111010110110011101111010000110111101110000110000011010101022221112112112212212212122211122122221112211111112221112121121212122221111111111", "positions_angstrom": [[2.609, 7.785, 8.203], [6.001, 5.921, 11.402], [5.663, 5.964, 8.42], [4.306, 8.141, 6.255], [8.296, 1.01, 6.092], [8.166, 7.264, 12.031], [8.43, 0.378, 10.74], [8.242, 5.737, 7.415], [5.286, 4.387, 8.354], [8.83, 3.144, 11.42], [10.488, 8.053, 6.369], [6.395, 3.799, 7.344], [3.644, 5.361, 10.717], [2.153, 3.563, 5.635], [5.484, 3.771, 9.828], [1.527, 10.013, 8.848], [2.196, 5.126, 11.385], [8.825, 5.439, 5.929], [1.307, 8.408, 8.897], [3.838, 4.085, 7.692], [5.061, 0.09, 10.693], [1.846, 6.485, 12.201], [0.274, 1.742, 5.925], [3.655, 2.603, 14.414], [6.068, 8.894, 12.48], [6.728, 1.001, 6.422], [0.624, 3.317, 6.169], [4.669, 9.75, 12.097], [7.833, 6.702, 9.672], [10.043, 0.354, 10.529], [6.477, 1.127, 8.05], [5.908, 0.062, 9.247], [7.694, 6.368, 14.575], [7.4, 10.072, 9.778], [4.904, 3.683, 12.375], [6.797, 8.0, 7.439], [0.629, 3.478, 9.326], [1.538, 8.068, 5.851], [9.853, 0.628, 8.119], [2.889, 5.972, 6.18], [6.051, 10.086, 5.998], [1.835, 8.084, 11.897], [1.362, 2.018, 9.46], [4.785, 4.361, 5.275], [4.342, 0.101, 13.418], [1.263, 4.731, 10.123], [5.04, 4.666, 11.116], [0.495, 0.669, 9.257], [9.567, 6.902, 5.631], [9.713, 3.234, 10.046], [7.648, 8.647, 12.667], [7.571, 6.073, 11.135], [9.976, 4.324, 5.599], [4.895, 9.647, 8.319], [7.15, 6.618, 8.232], [6.222, 2.207, 5.438], [2.168, 1.084, 15.996], [1.111, 8.107, 10.452], [7.487, 4.775, 5.166], [0.604, 3.731, 7.723], [3.409, 4.463, 6.158], [5.507, 8.925, 7.001], [6.265, 3.812, 5.724], [3.633, 3.817, 13.395], [3.332, 8.775, 11.851], [0.049, 7.833, 8.021], [9.409, 2.786, 12.86], [2.859, 7.511, 6.619], [8.189, 4.633, 11.459], [9.984, 9.557, 6.02], [7.854, 1.863, 11.011], [9.77, 0.587, 6.512], [9.052, 3.154, 19.644], [2.059, 8.405, 19.651], [7.303, 9.818, 20.129], [3.803, 0.759, 21.658], [9.099, 4.683, 16.162], [4.159, 0.92, 15.265], [2.164, 2.705, 17.472], [5.554, 1.906, 21.232], [10.419, 6.86, 14.814], [5.621, 4.302, 15.99], [3.808, 8.45, 21.609], [0.272, 0.391, 16.021], [5.676, 9.795, 15.969], [2.056, 5.683, 19.841], [7.305, 6.009, 21.653], [0.36, 9.679, 17.996], [7.304, 4.568, 20.128], [2.055, 3.155, 19.647], [8.971, 1.861, 15.613], [5.558, 3.152, 19.645], [3.804, 9.818, 20.133], [1.94, 4.119, 16.052], [9.054, 8.403, 19.647], [7.128, 5.63, 16.227], [0.306, 6.009, 21.656], [5.553, 0.431, 19.844], [7.305, 0.76, 21.654], [7.425, 1.832, 17.803], [0.467, 5.545, 16.367], [2.288, 3.898, 12.444], [9.054, 1.906, 21.229], [3.806, 3.2, 21.603], [2.339, 6.659, 16.546], [2.057, 7.154, 21.233], [2.055, 0.432, 19.843], [0.304, 0.76, 21.656], [3.806, 6.007, 21.654], [4.01, 1.761, 17.412], [8.674, 8.656, 13.952], [3.816, 4.262, 17.948], [0.305, 9.82, 20.132], [3.805, 4.568, 20.128], [9.071, 8.402, 17.625], [10.601, 7.104, 17.62], [5.644, 2.952, 17.491], [3.802, 5.318, 16.108], [7.312, 4.357, 17.998], [8.484, 9.974, 12.113], [7.494, 7.232, 17.396], [5.555, 7.155, 21.229], [2.055, 1.906, 21.231], [0.304, 8.451, 21.607], [5.608, 8.46, 17.446], [3.732, 9.153, 17.893], [5.948, 1.788, 15.698], [9.054, 0.43, 19.841], [1.894, 8.357, 17.485], [5.553, 8.403, 19.645], [7.366, 0.499, 16.348], [7.274, 9.674, 18.03], [5.555, 5.68, 19.839], [0.258, 1.859, 17.501], [7.302, 8.451, 21.604], [10.262, 0.486, 14.012], [7.305, 3.202, 21.606], [3.723, 5.239, 14.156], [0.302, 3.202, 21.603], [0.304, 4.57, 20.129], [9.055, 7.155, 21.232], [9.056, 5.682, 19.842], [1.281, 9.037, 15.645], [9.096, 3.118, 17.474], [9.009, 9.76, 16.184], [5.169, 6.782, 16.499], [8.952, 7.132, 14.335], [9.483, 1.848, 14.042], [9.857, 9.708, 13.242], [0.792, 8.714, 13.018], [0.296, 4.337, 18.047], [0.782, 8.115, 14.507]]}, "run_times": ["melt and quench of 2 cells with the learned potential PET-MAD, 64 runs (152 atoms): 2,042 to 4,110 s each on 4 vCPUs (AMD EPYC, Intel Xeon).", "r²SCAN relaxation, 128 runs (152 atoms): 95 to 919 s each on 16 vCPUs (AMD EPYC, Intel Xeon).", "HSE06 single point, 4 runs (152 atoms): 384 to 696 s each on 16 vCPUs (AMD EPYC, Intel Xeon)."]}